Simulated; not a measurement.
{"series": "Ir(EtCp)(cod)* → Ir(cyclo[CCH2CH2CHCHCH2CH2CH])(EtCp)* + H* (EtCp is ethylcyclopentadienyl, C7H9) (cod is 1,5-cyclooctadiene, C8H12), on the clean faces of conductors", "what_changes": "the face", "about": "These values are gathered from the members' own records, and the series may have further members that aren't given here. A pair of members is compared in the methods that have both. The methods disagree on it if two put it in opposite orders, each by more than any stated margin, and it's otherwise too close to tell if one is within that margin. Signs are counted likewise. A percentage is null where the mean size is within the margin. Agreement between methods doesn't show that they're right.", "quantities": [{"quantity": "the reaction's energy, in eV", "methods_and_checks": ["Plane-wave PAW DFT. rev-vdW-DF2 made the structures and vibrations, from starts that learned potentials proposed, and r²SCAN+rVV10, optB88-vdW and RPBE are single points on those structures. optB88-vdW is close kin to rev-vdW-DF2, so their agreement shows little, and RPBE has no dispersion, so it binds large fragments too weakly. A star marks what is adsorbed. Each fragment is alone in its cell on a clean face, where a film that grows is crowded and rough. Energies are electronic, with no zero-point energy unless they say so. Against 9 binding energies of H, O and small molecules on Ru, Rh and Ir, derived from measurements, the mean absolute error was 0.33 eV (29% of the mean size) in rev-vdW-DF2, 0.49 (43%) in r²SCAN+rVV10, 0.33 (29%) in optB88-vdW and 0.29 (25%) in RPBE. In rev-vdW-DF2, all of them were too strong. RPBE's error is mostly that of NH₃ and two alkanes, which it binds too weakly or not at all. In rev-vdW-DF2, 7 differences between them of over 0.2 eV (0.61 on average) were 25% off, and 100% had the right sign. So rev-vdW-DF2 missed our pass mark (0.2 eV and 25%, with differences under 50% off and 85% right in sign). Trends between faces are barely tested. No measured case had a halogen, a precursor or a large ligand, or was on Mo or a compound. In all 26 whole reactions that were checked against tabulated enthalpies (of metal halides, carbonyls and RuO₄), all four methods put the way from the gaseous precursor to the film too far uphill, by a mean 1.6 to 1.9 eV a molecule (47% to 57% of the mean size). Their spread doesn't show this error, and how it's shared among the steps is unknown."], "members": [{"member": "Ir(100)", "note": "Ir(EtCp)(cod)* is taken as it lands from the gas, with no full bond from its Ir to the slab. A form with one may be much lower, and may be the one in which it lands on another face. Ir(cyclo[CCH2CH2CHCHCH2CH2CH])(EtCp)* has a ring that lies on the slab, and holds its Ir by only one carbon, so it's well on the way to splitting.", "rev-vdW-DF2": -3.5, "r²SCAN+rVV10": -3.99, "optB88-vdW": -3.25, "RPBE": -1.75}, {"member": "Ir(111)", "note": "Ir(EtCp)(cod)* is taken as it lands from the gas, with no full bond from its Ir to the slab. A form with one may be much lower, and may be the one in which it lands on another face. Ir(cyclo[CCH2CH2CHCHCH2CH2CH])(EtCp)* has a ring that lies on the slab, and holds its Ir by only one carbon, so it's well on the way to splitting.", "rev-vdW-DF2": -2.6, "r²SCAN+rVV10": -3.0, "optB88-vdW": -2.39, "RPBE": -0.9}, {"member": "Ir(211)", "note": "Ir(EtCp)(cod)* has a ring that lies on the slab, and holds its Ir by only one carbon, so it's well on the way to splitting. Ir(cyclo[CCH2CH2CHCHCH2CH2CH])(EtCp)* has a ring that lies on the slab, and holds its Ir by only one carbon, so it's well on the way to splitting.", "rev-vdW-DF2": -1.52, "r²SCAN+rVV10": -1.72, "optB88-vdW": -1.38, "RPBE": -1.8}, {"member": "IrSi(011)", "note": "Ir(EtCp)(cod)* is taken as it lands from the gas, with no full bond from its Ir to the slab. A form with one may be much lower, and may be the one in which it lands on another face.", "rev-vdW-DF2": -0.75, "r²SCAN+rVV10": -1.21, "optB88-vdW": -0.49, "RPBE": -0.21}], "agreement": {"margin": 0.05, "all methods but RPBE": {"on_each_member's_sign": {"agree": 4, "disagree": 0}, "on_each_pair's_order": {"agree": 6, "disagree": 0}}, "all methods": {"on_each_member's_sign": {"agree": 4, "disagree": 0}, "on_each_pair's_order": {"agree": 4, "disagree": 1, "too_close_to_tell": 1}}, "r²SCAN+rVV10 against rev-vdW-DF2": {"on_each_member's_sign": {"agree": 4, "disagree": 0}, "on_each_pair's_order": {"agree": 6, "disagree": 0}, "mean_difference": -0.388, "mean_absolute_difference_as_percent_of_the_mean_size": 18.5, "mean_absolute_difference_in_changes_between_members_as_percent_of_their_mean_size": 10.0}, "optB88-vdW against rev-vdW-DF2": {"on_each_member's_sign": {"agree": 4, "disagree": 0}, "on_each_pair's_order": {"agree": 6, "disagree": 0}, "mean_difference": 0.215, "mean_absolute_difference_as_percent_of_the_mean_size": 10.3, "mean_absolute_difference_in_changes_between_members_as_percent_of_their_mean_size": 4.3}, "RPBE against rev-vdW-DF2": {"on_each_member's_sign": {"agree": 4, "disagree": 0}, "on_each_pair's_order": {"agree": 4, "disagree": 1, "too_close_to_tell": 1}, "mean_difference": 0.927, "mean_absolute_difference_as_percent_of_the_mean_size": 51.0, "mean_absolute_difference_in_changes_between_members_as_percent_of_their_mean_size": 77.7}}}, {"quantity": "the barrier, as the rise from the reactants to the highest of them, the top and the products, in eV", "methods_and_checks": ["Plane-wave PAW DFT. rev-vdW-DF2 made the structures and vibrations, from starts that learned potentials proposed, and r²SCAN+rVV10, optB88-vdW and RPBE are single points on those structures. optB88-vdW is close kin to rev-vdW-DF2, so their agreement shows little, and RPBE has no dispersion, so it binds large fragments too weakly. A star marks what is adsorbed. Each fragment is alone in its cell on a clean face, where a film that grows is crowded and rough. Energies are electronic, with no zero-point energy unless they say so. Against 15 barriers of small molecules on Ru, Rh, Ir and NiAl, derived from measurements (three are those of functionals that match molecular beams, one of them RPBE), the mean absolute error was 0.41 eV (46% of the mean size) in rev-vdW-DF2, 0.50 (55%) in r²SCAN+rVV10, 0.35 (39%) in optB88-vdW and 0.16 (18%) in RPBE. On average rev-vdW-DF2 put the 7 from the gas 0.56 eV (77%) too low, the 5 splittings on the surface 0.29 eV (31%) too low and the 3 recombinations 0.28 eV (22%) too high. In rev-vdW-DF2, 29 differences between them of over 0.2 eV (0.87 on average) were 58% off, and 86% had the right sign. So rev-vdW-DF2 missed our pass mark (0.2 eV and 25%, with differences under 50% off and 85% right in sign). RPBE met it. Trends between faces are barely tested. No measured case had a halogen, a precursor or a large ligand, or was on Mo or a silicide. In all 26 whole reactions that were checked against tabulated enthalpies (of metal halides, carbonyls and RuO₄), all four methods put the way from the gaseous precursor to the film too far uphill, by a mean 1.6 to 1.9 eV a molecule (47% to 57% of the mean size). Their spread doesn't show this error, and how it's shared among the steps is unknown."], "members": [{"member": "Ir(100)", "note": "Ir(EtCp)(cod)* is taken as it lands from the gas, with no full bond from its Ir to the slab. A form with one may be much lower, and may be the one in which it lands on another face. Ir(cyclo[CCH2CH2CHCHCH2CH2CH])(EtCp)* has a ring that lies on the slab, and holds its Ir by only one carbon, so it's well on the way to splitting.", "r²SCAN+rVV10": 0.6, "optB88-vdW": 0.69, "RPBE": 0.93}, {"member": "Ir(111)", "note": "Ir(EtCp)(cod)* is taken as it lands from the gas, with no full bond from its Ir to the slab. A form with one may be much lower, and may be the one in which it lands on another face. Ir(cyclo[CCH2CH2CHCHCH2CH2CH])(EtCp)* has a ring that lies on the slab, and holds its Ir by only one carbon, so it's well on the way to splitting.", "rev-vdW-DF2": 0.51, "r²SCAN+rVV10": 0.4, "optB88-vdW": 0.58, "RPBE": 1.08}, {"member": "Ir(211)", "note": "Ir(EtCp)(cod)* has a ring that lies on the slab, and holds its Ir by only one carbon, so it's well on the way to splitting. Ir(cyclo[CCH2CH2CHCHCH2CH2CH])(EtCp)* has a ring that lies on the slab, and holds its Ir by only one carbon, so it's well on the way to splitting.", "rev-vdW-DF2": 0.26, "r²SCAN+rVV10": 0.27, "optB88-vdW": 0.3, "RPBE": 0.0}, {"member": "IrSi(011)", "note": "Ir(EtCp)(cod)* is taken as it lands from the gas, with no full bond from its Ir to the slab. A form with one may be much lower, and may be the one in which it lands on another face. ", "rev-vdW-DF2": 0.32, "r²SCAN+rVV10": 0.22, "optB88-vdW": 0.37, "RPBE": 0.09}]}]}